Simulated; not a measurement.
{"formula": "Y4Bi3As", "space_group": "Cmmm", "property": "band gap", "method": {"name": "HSE06, without phonons or spin–orbit coupling, but for the values that name the coupling", "program": "dft", "known_error": "In our tests HSE06 closed several narrow gaps, of up to 0.3 eV, and an optical one of 0.75 eV. A zero can also be false where the real crystal has a lower symmetry."}, "structure": {"cell": {"a": 8.756, "b": 12.348, "c": 4.35}, "sites": [["Y", "4g", 0.2353, 0, 0], ["Y", "4j", 0, 0.2421, 0.5], ["Bi", "2c", 0.5, 0, 0.5], ["Bi", "4e", 0.25, 0.25, 0], ["As", "2d", 0, 0, 0.5]], "relaxed_in": "r²SCAN+rVV10", "starting_structure": "a calculated one from the Alexandria database"}, "values": {"band_gap_eV": 0.0, "band_gap_with_spin_orbit_eV": 0.0}, "ground_state": {"method": "r²SCAN+rVV10", "program": "dft", "energy_above_hull_meV_per_atom": 36, "band_gap_eV": 0.0, "band_gap_with_spin_orbit_eV": 0.0, "magnetic_order": "none"}, "notes_on_the_results": {"notes": ["When HSE06 is made self-consistent with spin–orbit coupling, there is still no gap."]}, "run_times": {"this_property": ["HSE06 single point with band energies (8 atoms, 54 k-points, bands at 2 k-points): 18 s on 16 vCPUs (AMD EPYC).", "r²SCAN+SOC single point with band energies (8 atoms, 120 k-points, with a search for the band edges over many further k-points): 17 s on 16 vCPUs (AMD EPYC).", "HSE06+SOC single point with band energies (8 atoms, 54 k-points, bands at 1 k-point): 3.0 min on 16 vCPUs (AMD EPYC).", "r²SCAN single point, 2 runs (8 atoms): 7 s (54 k-points) and 16 s (384 k-points) on 4 vCPUs (AMD EPYC).", "r²SCAN single point with band energies (8 atoms, 224 k-points, bands at 166 k-points): 8 s on 16 vCPUs (AMD EPYC).", "Together these used 62 vCPU-minutes."]}}